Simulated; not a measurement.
{"formula": "LaPd5Sn2", "space_group": "Immm", "property": "electric field gradients and quadrupole couplings", "method": {"name": "r²SCAN", "program": "our DFT code", "known_error": "In our tests on 74 crystals, 83 quadrupole couplings of various elements lay typically 10% from the measured ones, and within 25% four times in five, though small ones can be far off."}, "notes": ["The gradients are for atoms at rest. Vzz is the tensor's principal value of largest size. A coupling is the size of eQVzz/h, for the isotope's tabulated quadrupole moment Q (Stone, IAEA, INDC(NDS)-0833, 2021). A site's number counts its element's sites in the structure's order.", "Spin–orbit coupling is left out, which can move the gradients at and beside Sn. In our tests it moved some heavy elements' by next to nothing, and Bi's in Bi₂Se₃ by over half."], "caution": "Some of these results are doubtful; see the notes after them.", "values": {"sites": {"La": {"Vzz_1e21_V_per_m2": -9.34, "asymmetry": 0.65, "Vzz_axis": "along a", "isotope": "139La", "quadrupole_coupling_size_MHz": 46.5, "highest_NQR_line_MHz": 9.52}, "Pd1": {"Vzz_1e21_V_per_m2": 1.33, "asymmetry": 0.22, "isotope": "105Pd", "quadrupole_coupling_size_MHz": 21.2, "highest_NQR_line_MHz": 6.29}, "Pd2": {"Vzz_1e21_V_per_m2": -3.87, "asymmetry": 0.54, "isotope": "105Pd", "quadrupole_coupling_size_MHz": 61.8, "highest_NQR_line_MHz": 17.6}, "Sn": {"Vzz_1e21_V_per_m2": 13.5, "asymmetry": 0.65}}}, "structure": {"cell": {"a": 4.044, "b": 7.203, "c": 10.88}, "sites": [["La", "2a", 0, 0, 0], ["Pd", "2d", 0.5, 0, 0.5], ["Pd", "8l", 0, 0.1954, 0.3706], ["Sn", "4j", 0.5, 0, 0.2578]], "relaxed_in": "r²SCAN", "starting_structure": "a calculated one from the Alexandria database"}, "ground_state": {"method": "r²SCAN", "program": "our DFT code", "energy_above_hull_meV_per_atom": 104, "magnetic_order": "none"}, "notes_on_the_results": {"notes": ["The gradient at Pd1 and Pd2 is what is left of large parts that cancel. In our repeats of gradients over 0.3 × 10²¹ V/m² that passed our other checks, our DFT code's and VASP's sizes differed by over a quarter at 3 of 36 sites of Pd and 12 of 55 of Pt.", "At Pd1, Pd2 and Sn, a coarser mesh of k-points may change the gradient by up to a quarter, or by 0.04 × 10²¹ V/m² where it is small.", "The remaining notes are on the crystal's structure and ground state.", "Started from a learned potential's guess instead, DFT relaxes the crystal into another form, with space group Immm and 19.74 Å³ per atom, which is 25 meV per atom lower, and which the energy above the hull doesn't count."]}, "run_times": {"this_property": ["Our DFT code, r²SCAN single point with electric field gradients, 2 runs (8 atoms): 18 s (1,296 k-points) and 35 s (2,400 k-points) on 16 vCPUs (Intel Xeon)."]}}